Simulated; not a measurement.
{"formula": "AuInSn", "space_group": "Pnma", "property": "Mössbauer parameters", "of": {"nucleus": "119Sn"}, "method": {"name": "r²SCAN", "program": "dft", "known_error": "In our tests its isomer shifts missed 27 measured ones by 0.12 mm/s on average, and its splittings were typically a quarter off, and too large for tin(II)."}, "notes": ["The parameters are for atoms at rest. Velocities are for the γ ray of 23.87 keV. The splitting has the sign of eQVzz, for the excited level's tabulated quadrupole moment Q of −132 mb (Stone, IAEA, INDC(NDS)-0833, 2021).", "The isomer shift is against CaSnO₃ or SnO₂, from the density at the nucleus by a straight line that is fitted to the measured shifts of 27 sites. How well it ranks similar crystals hasn't been tested.", "Spin–orbit coupling is left out, which can move the gradients at and beside Au, In and Sn. In our tests it moved some heavy elements' by next to nothing, and Bi's in Bi₂Se₃ by over half.", "Where the asymmetry is near 1, the signs and Vzz's axis say little.", "The remaining notes are on the crystal's structure and ground state.", "r²SCAN puts grey tin, the reference for Sn, about 0.1 eV per atom too far below white tin, the metal (against the real difference in Mehl et al., arXiv:2010.07168). So a metal's formation energy can be about 0.1 eV too high for each Sn atom, as our fit to measured intermetallics also finds, with a wide scatter. That changes its energy above the hull only where elemental Sn is a competing phase."], "values": {"sites": {"Sn": {"isomer_shift_mm_per_s": 2.46, "quadrupole_splitting_mm_per_s": -0.12, "Vzz_1e21_V_per_m2": 1.28, "asymmetry": 0.86, "Vzz_axis": "at 49° to its shortest bond (to Au)"}}}, "structure": {"cell": {"a": 9.474, "b": 4.672, "c": 6.607}, "sites": [["Au", "4c", 0.1231, 0.25, 0.2434], ["In", "4c", 0.3795, 0.25, 0.9977], ["Sn", "4c", 0.3688, 0.25, 0.4933]], "relaxed_in": "r²SCAN", "starting_structure": "a calculated one from the Alexandria database"}, "ground_state": {"method": "r²SCAN", "program": "dft", "energy_above_hull_meV_per_atom": 17, "magnetic_order": "none"}, "notes_on_the_results": {"notes": ["At Sn, a coarser mesh of k-points changes the quadrupole splitting by 0.01 mm/s.", "By Löwdin's projections, Sn's valence shell holds 1.58 s and 2.55 p electrons, of which the p orbital along the axis of Vzz holds 0.84 electrons, and the two across it 0.86 each on average. These counts move charge from anions to cations, so they compare only between sites with like neighbours, and to about 0.03 electron. In our tests an imbalance of under 0.2 electron followed the gradient poorly. In a few test crystals an s electron was worth about +3.6 mm/s of shift, and a p electron −0.4."]}, "run_times": {"this_property": ["r²SCAN single point with electric field gradients, 2 runs (12 atoms): 5 s (320 k-points) and 9 s (630 k-points) on 16 vCPUs (AMD EPYC).", "r²SCAN single point (12 atoms, 320 k-points): 16 s on 16 vCPUs (Intel Xeon).", "Together these used 8.0 vCPU-minutes."]}}